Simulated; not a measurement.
{"formula": "YCd4O(BO3)3", "space_group": "Cm", "property": "the gap, split-off energies, and Rashba and valley splittings of an insulator", "method": {"name": "a study of the band edges with spin–orbit coupling, starting from the crystal as relaxed in r²SCAN", "program": "dft", "settings": {"functional": "r2SCAN"}, "run_in": "r²SCAN with spin–orbit coupling", "as_run": ["The DFT code calculated the crystal again in r²SCAN with spin–orbit coupling, self-consistently and with no atom moved."], "in_general": "The DFT code finds the band edges self-consistently with spin–orbit coupling, on the ground state's structure. A Rashba or other linear coefficient is half the slope at which the spins' branches part, from where time reversal joins them. In r²SCAN, split-off energies lie typically 5% under the measurements in Carrier and Wei (arXiv:cond-mat/0403409). One giant Rashba splitting matches Sakano's photoemission (arXiv:1205.3005). The gaps are too narrow. The DFT code gives the levels and spins. Our own scripts take their differences and slopes, and take the crystal field out of a split-off energy by Hopfield's model."}, "notes": ["The DFT code calculated the crystal again in r²SCAN with spin–orbit coupling, self-consistently and with no atom moved."], "values": {"band_gap_with_spin–orbit_coupling_in_r²SCAN_in_eV": 2.66, "split-off_energy_of_the_valence_edge_in_r²SCAN_in_eV": null, "spin_splitting_at_the_valence_edge_in_r²SCAN_in_meV": 1, "linear_coefficient_of_the_valence_edge's_spin_splitting_in_r²SCAN_in_eV_Å": 0.05, "share_of_Rashba's_pattern_in_the_valence_edge's_spins_in_r²SCAN_in_%": 76, "share_of_the_valence_edge's_spins_on_one_axis_in_r²SCAN_in_%": 89, "overall_share_of_the_valence_edge's_spins_on_one_axis_in_r²SCAN_in_%": 89, "split-off_energy_of_the_conduction_edge_in_r²SCAN_in_eV": null, "spin_splitting_at_the_conduction_edge_in_r²SCAN_in_meV": 0, "linear_coefficient_of_the_conduction_edge's_spin_splitting_in_r²SCAN_in_eV_Å": 0.01, "share_of_Rashba's_pattern_in_the_conduction_edge's_spins_in_r²SCAN_in_%": 0, "share_of_the_conduction_edge's_spins_on_one_axis_in_r²SCAN_in_%": null, "overall_share_of_the_conduction_edge's_spins_on_one_axis_in_r²SCAN_in_%": null, "valley_splitting_of_the_valence_edge_in_r²SCAN_in_meV": 0}, "structure": {"cell": {"a": 7.924, "b": 15.726, "c": 3.491, "beta": 99.99}, "sites": [["Y", "2a", 0.0006, 0, -0.0041], ["Cd", "4b", 0.1401, 0.3882, 0.3351], ["Cd", "4b", 0.2615, 0.184, 0.6337], ["B", "2a", 0.3693, 0, 0.7062], ["B", "4b", 0.4513, 0.3039, 0.0868], ["O", "2a", 0.195, 0, 0.5832], ["O", "2a", 0.8236, 0, 0.4231], ["O", "4b", 0.0879, 0.1417, 0.0681], ["O", "4b", 0.2901, 0.324, 0.8919], ["O", "4b", 0.4556, 0.0763, 0.7671], ["O", "4b", 0.476, 0.2323, 0.3129]], "relaxed_in": "r²SCAN", "starting_structure": "a measured one from the Crystallography Open Database"}, "notes_on_the_results": {"notes": ["Band gap with the coupling: 2.66 eV, indirect, from a point near k = (0.03, 0.97, −0.01) to Γ, against 2.66 eV without it. Here k is in the reciprocal axes of the conventional cell.", "Without the coupling, neither edge is a threefold level that lies clear of the other bands, so no split-off energy is given.", "Spins at the valence edge: the band's two branches lie 1.3 meV apart. The edge lies 0.033 Å⁻¹ from the zone-boundary point k = (0, 1, 0), where time reversal makes them meet, and under 1 meV higher than the band there. Near that point they part by 2αk, with a linear coefficient α of 0.05 eV Å along [0 1 0] and next to nothing across it. The spins mix Rashba's pattern with Dresselhaus's. Their component along any one axis makes up at most 89% of their squared length, with each direction of k weighted by its splitting squared. By the same measure, Rashba's pattern makes up 76%.", "Spins at the conduction edge: the band's two branches lie within 1 meV of each other. Near Γ they have no splitting that is linear in k, or one with a coefficient under 0.05 eV Å."]}, "run_times": {"this_calculation": ["r²SCAN+SOC single point with band energies (18 atoms, 48 k-points, with a search for the band edges over many further k-points): 65 s on 16 vCPUs (Intel Xeon)."]}}